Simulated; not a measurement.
{"formula": "LaBiSb2", "space_group": "P4/mmm", "property": "electric field gradients and quadrupole couplings", "method": {"name": "r²SCAN+rVV10", "program": "dft", "known_error": "In our tests on 74 crystals, 83 quadrupole couplings of various elements lay typically 10% from the measured ones, and within 25% four times in five, though small ones can be far off."}, "notes": ["The gradients are for atoms at rest. Vzz is the tensor's principal value of largest size. A coupling is the size of eQVzz/h, for the isotope's tabulated quadrupole moment Q (Stone, IAEA, INDC(NDS)-0833, 2021, and for Bi arXiv:2503.19488). The gradients are calculated with harder PAW data than usual, which can change the gradients at elements other than Bi by about a tenth.", "Spin–orbit coupling is left out, which can move the gradients at and beside Bi and Sb. In our tests it moved some heavy elements' by next to nothing, and Bi's in Bi₂Se₃ by over half."], "caution": "Some of these results are doubtful; see the notes after them.", "structure": {"cell": {"a": 5.099, "c": 4.469}, "sites": [["La", "1a", 0, 0, 0], ["Bi", "1c", 0.5, 0.5, 0], ["Sb", "2e", 0, 0.5, 0.5]], "relaxed_in": "r²SCAN+rVV10", "starting_structure": "a calculated one from the Alexandria database"}, "values": {"sites": {"La": {"Vzz_1e21_V_per_m2": -3.94, "asymmetry": 0.0, "isotope": "139La", "quadrupole_coupling_size_MHz": 19.6, "highest_NQR_line_MHz": 4.2}, "Bi": {"Vzz_1e21_V_per_m2": 36.8, "asymmetry": 0.0, "Vzz_axis": "along c", "isotope": "209Bi", "quadrupole_coupling_size_MHz": 375, "highest_NQR_line_MHz": 62.5}, "Sb": {"Vzz_1e21_V_per_m2": 38.3, "asymmetry": 0.23, "isotope": "121Sb", "quadrupole_coupling_size_MHz": 503, "highest_NQR_line_MHz": 149}}}, "ground_state": {"method": "r²SCAN+rVV10", "program": "dft", "energy_above_hull_meV_per_atom": 110, "magnetic_order": "none"}, "notes_on_the_results": {"notes": ["By Löwdin's projections, Bi's p orbital along the axis of Vzz holds 0.95 electrons, and the two across it 1.07 each on average. These counts move charge from anions to cations, so they compare only between sites with like neighbours, and to about 0.03 electron. In our tests an imbalance of under 0.2 electron followed the gradient poorly.", "At La and Sb, a coarser mesh of k-points may change the gradient by up to a quarter, or by 0.04 × 10²¹ V/m² where it is small."]}, "run_times": {"this_property": ["r²SCAN+rVV10 single point with electric field gradients, 2 runs (4 atoms, 800 eV cutoff): 23 s (3,328 k-points) and 47 s (8,704 k-points) on 16 vCPUs (AMD EPYC).", "r²SCAN+rVV10 single point (4 atoms, 1,800 k-points): 27 s on 4 vCPUs (AMD EPYC).", "Together these used 20 vCPU-minutes."]}}